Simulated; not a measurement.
{"formula": "BiSe2", "space_group": "C2/m", "property": "point defect", "of": {"defect": "Bi vacancy", "site_is_one_of": [["Bi", "4i", 0.1102, 0, 0.394], ["Bi", "4i", 0.1987, 0, 0.0944]]}, "method": {"name": "r²SCAN+rVV10 supercell at one k-point, searched from several starting structures in PBEsol, corrected for its size, and set against HSE06's band edges", "program": "VASP 6.6.1, with our DFT code for the band edges and the permittivity, and pydefect 0.10.1 for the correction", "known_error": "This sort of defect wasn't checked systematically, but donors' levels deeper than 0.1 eV were 0.4 eV from measured ones on average, and anion vacancies' 0.6 eV; formation energies were 0.5 eV off for Schottky and Frenkel pairs, nearly all in halides, and a like calculation of neutral oxygen vacancies was 0.8 eV off."}, "notes": ["Charges from +3 to −3 were calculated, in a supercell of 48 atoms whose images lie 10.4 Å apart. There, at one mean-value k-point, away from Γ, VASP relaxed 23 defect structures with PBEsol, and then, with r²SCAN+rVV10, the best at each charge that the defect held. A relaxation stops, often at its first step in the second functional, once it is predicted to gain under 4 meV more in the first or 8 meV in the second, and that gain is counted. One that runs out of steps may have up to 50 meV left. The size correction (after Kumagai and Oba) uses a static permittivity of 17 to 108 by axis.", "The remaining notes are on the crystal's structure and ground state.", "The ground state's two gaps alone don't show whether spin–orbit coupling has inverted the bands.", "Without spin–orbit coupling, the gap in r²SCAN+rVV10 of a compound of Pb, Bi or Po can be far wider than the real one, as it is in PbTe and Bi₂Te₃.", "With spin–orbit coupling a gap in r²SCAN+rVV10 is usually too narrow, unless the bands are inverted, so it needn't be nearer the real one than the gap without."], "caution": "Some of these results are doubtful; see the notes after them.", "structure": {"cell": {"a": 16.75, "b": 4.163, "c": 12.066, "beta": 127.47}, "sites": [["Bi", "4i", 0.1102, 0, 0.394], ["Bi", "4i", 0.1987, 0, 0.0944], ["Se", "4i", 0.1552, 0, 0.8367], ["Se", "4i", 0.2895, 0, 0.6558], ["Se", "4i", 0.4152, 0, 0.4567], ["Se", "4i", 0.4636, 0, 0.0592]], "relaxed_in": "r²SCAN+rVV10", "starting_structure": "a calculated one from the Materials Project"}, "values": {"stable_charges": null, "transition_levels": null, "formation_energy_with_fermi_level_at_valence_band_top_eV": null, "formation_energy_with_fermi_level_in_mid_gap_eV": null}, "ground_state": {"method": "r²SCAN+rVV10", "program": "our DFT code", "energy_above_hull_meV_per_atom": 15, "magnetic_order": "none"}, "notes_on_the_results": {"notes": ["The band edges are HSE06's, by our DFT code, 1.2 eV apart. Aligned by the mean electrostatic potential, HSE06's valence-band top lies 0.17 eV below r²SCAN+rVV10's, and its conduction-band bottom 0.13 eV above r²SCAN+rVV10's, whose gap is 0.94 eV with the supercell's settings. These values leave out spin–orbit coupling, which narrows the ground state's gap by 0.46 eV. Unless it is said below, a deep level stays put while those edges move, so its depth changes by that edge's shift.", "The defect's levels aren't settled, since at a charge of +3 the whole cell rearranged. Started from the same rearrangement, the perfect supercell gains nothing that matters in PBEsol, so the rearrangement is the defect's own, and reaches too far for this cell.", "The study goes on without counting those runs of the defect, so none of the numbers below is settled. That leaves no calculated state at a charge of +3, though one there may be stable. It may lie far lower, so any formation energy below may be far too high, and any charge beyond those that were calculated is a guess. As the Fermi level rises through the gap, the defect's charge goes from +1 to −3. (+1/−3) isn't settled: at a charge of −2, the search for a trapped hole found only one that has at most a quarter of its orbital on any one atom, and whose depth this method can't give. Such a carrier can still be a small polaron that one atom shares with its neighbours. By r²SCAN or r²SCAN+rVV10, with the self-interaction taken out, most that we examined had over two thirds of their orbital on seven atoms. Whatever that state's energy, the charges −1 and −3 cross 0.16 eV above the valence-band top and 1.08 eV below the conduction-band bottom. The charge of +1 may not be stable at all, since the state at a charge of −2 may lie lower.", "At a charge of +1, one Se atom nearby moves 2.2 Å, into the empty site, and then has 4 Se at 2.57 to 2.86 Å. At a charge of −3, its 5 nearest Se (at first 2.73 to 2.96 Å away) move by up to 0.1 Å outwards and 0.4 Å inwards.", "Formation energy, not settled: 0.52 eV with the Fermi level in mid-gap (0.79 eV at the valence-band top and −1.34 eV at the conduction-band bottom), under the conditions of growth that favour the defect most, with a chemical potential, counted from the element at 0 K, of −1.10 eV for Bi, in equilibrium with elemental Se. Where the energy is below zero, the defect would form until it had moved the Fermi level. These energies put the crystal 15 meV per atom above its competing phases of other formulas, which is within the functional's error, so it is taken as level with them, which narrows the chemical potentials' range or fixes them.", "At a charge of 0 the defect can capture a hole from the valence-band top, which frees 0.72 eV. Its luminescence isn't settled, since its levels aren't, so these numbers are only for information. The atoms then move, by 9.1 amu^½ Å in mass-weighted distance, and give 0.51 eV to phonons, so the emission peaks at 0.21 eV. Of that relaxation, 0.09 eV is the correction for the cell's size, mostly for the ions' polarisation beyond it. The motion and its forces are only those within the cell. By the forces that set off that motion, the phonons' mean energy is 11 meV, and so the Huang–Rhys factor is 46. That makes the band 0.18 eV wide at half its height in the cold, and 0.39 eV at 300 K. The two states' parabolas cross 0.02 eV up, which is the classical barrier to capture without light. Any error in HSE06's gap passes into these energies. This capture is at the level (+1/0), 0.72 eV above the valence-band top and 0.52 eV below the conduction-band bottom. That isn't among the levels above, since the state at a charge of 0 misses being stable by 0.33 eV where it comes nearest. In that state, with one unpaired electron and 58% of the atoms' spin on two Se, one Se atom nearby moves 2.2 Å, into the empty site, and then has 4 Se at 2.55 to 2.80 Å.", "At a charge of +3 and +1 at least one starting structure didn't settle, or rearranged the whole cell, and is left out. It didn't settle on every site, so a lower one may have been missed.", "These further numbers aren't settled. A state at a charge of +3 isn't counted, since the whole cell rearranged. A state at a charge of −2 isn't counted, since a carrier might trap itself more deeply. If they are counted, then by r²SCAN+rVV10's own states, at +3, +2, +1, 0, −1, −2 and −3, (+3/+1) lies 0.10 eV above the valence-band top, the metastable (−2/−3) lies 0.39 eV above the valence-band top and (+1/−3) lies 0.40 eV above the valence-band top. At a charge of −2 the search for a trapped hole found one that is bound by 0.45 eV, but only 24% of it lies on its leading atom. The distortion that traps the hole costs 0.20 eV, so that its light would peak at 0.59 eV.", "At a charge of +1 it has in effect become Se on Bi's site beside a vacancy of Se. No barrier to that change was calculated, so a plain vacancy may persist, with other levels. Only the nearest neighbours are listed, so longer bonds may be left out."]}, "run_times": {"this_property": ["Our DFT code, r²SCAN single point, 2 runs (12 atoms): 12 s (36 k-points) and 25 s (120 k-points) on 4 vCPUs (AMD EPYC).", "Our DFT code, r²SCAN single point with band energies (12 atoms, 36 k-points, bands at 74 k-points): 11 s on 16 vCPUs (AMD EPYC).", "Our DFT code, r²SCAN single point with band energies, 5 runs (12 atoms): from 16 s (36 k-points, bands at 15 k-points) to 22 s (36 k-points, bands at 45 k-points) on 4 vCPUs (AMD EPYC), summing to 88 s.", "Our DFT code, HSE06 single point with band energies (12 atoms, 54 k-points, bands at 4 k-points): 4.3 min on 16 vCPUs (AMD EPYC).", "Our DFT code, r²SCAN DFPT Γ-point phonons, permittivity and Born charges with their ground state (12 atoms, 81 k-points, 375-point k-mesh for the density and further k-points of its own for the field's response): 5.1 min on 16 vCPUs (AMD EPYC).", "pydefect, finite-size charge corrections, 43 runs: 2 to 4 s each on 4 vCPUs, summing to 2.1 min.", "Its runs, timed or not, include those on the perfect crystal, and any on an element, but not those behind its hull of competing phases."]}}